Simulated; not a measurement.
{"formula": "Cu7Au3Al4", "space_group": "C2/m", "property": "Mössbauer parameters", "of": {"nucleus": "197Au"}, "method": {"name": "r²SCAN", "program": "dft", "known_error": "Those of linear gold(I) were 11 to 38% too small, and those of square-planar gold(III) up to 1.9 mm/s off, most of all where the measured one is near zero."}, "notes": ["Spin–orbit coupling is left out, which can move the gradients at and beside Au. In our tests it moved some heavy elements' by next to nothing, and Bi's in Bi₂Se₃ by over half.", "Where the asymmetry is near 1, the signs and Vzz's axis say little.", "The line was fitted to shifts from −1.47 to +2.45 mm/s, so one outside that range may be further off."], "structure": {"cell": {"a": 12.128, "b": 4.02, "c": 9.92, "beta": 126.87}, "sites": [["Cu", "2a", 0, 0, 0], ["Cu", "4i", 0.1837, 0, 0.926], ["Cu", "4i", 0.3402, 0, 0.5077], ["Cu", "4i", 0.4416, 0, 0.085], ["Au", "2c", 0, 0, 0.5], ["Au", "4i", 0.2906, 0, 0.7406], ["Al", "4i", 0.0726, 0, 0.2916], ["Al", "4i", 0.3637, 0, 0.265]], "relaxed_in": "r²SCAN", "starting_structure": "a calculated one from the Alexandria database"}, "values": {"sites": {"Au1": {"isomer_shift_mm_per_s": null, "quadrupole_splitting_mm_per_s": -0.97, "Vzz_1e21_V_per_m2": -8.69, "asymmetry": 0.6, "Vzz_axis": "at 46° to its shortest bond (to Al)"}, "Au2": {"isomer_shift_mm_per_s": null, "quadrupole_splitting_mm_per_s": -1.15, "Vzz_1e21_V_per_m2": -9.81, "asymmetry": 0.81, "Vzz_axis": "at 18° to its shortest bond (to Cu)"}}}, "ground_state": {"method": "r²SCAN", "program": "dft", "energy_above_hull_meV_per_atom": 73, "magnetic_order": "none"}, "notes_on_the_results": {"notes": ["The parameters are for atoms at rest. Velocities are for the γ ray of 77.3 keV. The splitting has the sign of eQVzz, for the ground level's tabulated quadrupole moment Q of +547 mb (Stone, IAEA, INDC(NDS)-0833, 2021). A site's number counts its element's sites in the structure's order.", "At Au1 the isomer shift comes out as +2.59 mm/s.", "At Au2 the isomer shift comes out as +2.10 mm/s.", "By Löwdin's projections in the DFT code, Au1's d orbitals hold 9.61 electrons, and dxy + dx²−y² − (dxz + dyz)/2 − dz² is −0.02, with z along the axis of Vzz; Au2's d orbitals hold 9.65 electrons, and dxy + dx²−y² − (dxz + dyz)/2 − dz² is +0.03, with z along the axis of Vzz. These counts move charge from anions to cations, so they compare only between sites with like neighbours, and to about 0.03 electron. A positive imbalance makes Vzz more positive, but uneven p orbitals, which aren't counted, often outweigh it.", "The isomer shift is against a source in Pt, from the density at the nucleus by a straight line that is fitted to the measured shifts of 12 sites. It misses those by nearly a fifth of their range, so the shift isn't given as a value."]}, "run_times": {"this_property": ["r²SCAN single point with electric field gradients (14 atoms, 1,120 k-points): 60 s on 16 vCPUs (Intel Xeon).", "r²SCAN single point with electric field gradients on a coarser k-mesh as a check (14 atoms, 480 k-points): 60 s on 4 vCPUs (Intel Xeon).", "r²SCAN single point (14 atoms, 480 k-points): 22 s on 16 vCPUs (AMD EPYC).", "Together these used 26 vCPU-minutes."]}}